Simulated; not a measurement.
{"formula": "Ba3Tl4Sb4", "space_group": "Immm", "property": "Bader charges", "method": {"name": "r²SCAN+rVV10, with Bader's analysis of the density", "program": "our DFT code", "known_error": "In our tests on over 100 crystals, our DFT code's and VASP's mean charges of an element differed by 0.01 e in the median, and by about 0.3 e at most, in perchlorates, where our DFT code's match a calculation with all the electrons."}, "notes": ["Sites are numbered by element in the order of the structure's list, and are given only where an element's atoms differ by 0.05 e or more.", "A Bader charge is not an oxidation state: in a salt it's usually smaller, and in an alloy it also counts how the atoms share the space.", "Our own script averages the atoms' charges, and gives any maximum of the density on a bond between two like atoms of a non-metal or metalloid to those atoms.", "Electrons between the atoms, as in an electride, count as an atom's unless the density has a maximum there.", "The values leave out spin–orbit coupling."], "values": {"mean_charges_e": {"Ba": 1.32, "Tl": -0.02, "Sb": -0.96}, "charges_of_unlike_sites_e": {"Sb1": -1.21, "Sb2": -0.72}, "mean_basin_volumes_Å3": {"Ba": 30.0, "Tl": 31.6, "Sb": 41.2}}, "structure": {"cell": {"a": 4.752, "b": 9.664, "c": 16.611}, "sites": [["Ba", "2a", 0, 0, 0], ["Ba", "4j", 0.5, 0, 0.3861], ["Tl", "8l", 0, 0.3025, 0.3246], ["Sb", "4h", 0, 0.2195, 0.5], ["Sb", "4i", 0, 0, 0.2205]], "relaxed_in": "r²SCAN+rVV10", "starting_structure": "a calculated one from the Alexandria database"}, "ground_state": {"method": "r²SCAN+rVV10", "program": "our DFT code", "energy_above_hull_meV_per_atom": 5, "magnetic_order": "none"}, "run_times": {"this_property": ["Our DFT code, r²SCAN+rVV10 single point with Bader charges (11 atoms, 225 k-points): 36 s on 16 vCPUs (Intel Xeon)."]}}